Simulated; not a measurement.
{"formula": "ICl", "space_group": "P2_1/c", "property": "relaxed structure and ground state", "method": {"name": "vdW-DF3-opt2", "program": "VASP 6.6.1", "in_general": "The crystal is relaxed with density functional theory in VASP, a plane-wave PAW code, using vdW-DF3-opt2, a nonlocal van der Waals functional, with spin. DFT starts from a learned potential's guess (PET-MAD or PET-OMat) where that lies near the starting structure, and from the starting structure too where the guess goes far. A few collinear magnetic orders are tried wherever a moment survives, and the relaxation keeps the starting symmetry unless such an order lowers it. All this is at 0 K, for perfectly ordered crystals, without zero-point energy, spin–orbit coupling or a Hubbard U. VASP gives the energies, forces and stresses, and our own optimiser moves the atoms and the cell, with the stress corrected for the finite cutoff."}, "structure": {"cell": {"a": 11.639, "b": 4.263, "c": 11.802, "beta": 117.37}, "sites": [["I", "4e", 0.188, 0.1195, 0.1122], ["I", "4e", 0.2972, 0.6376, 0.8687], ["Cl", "4e", 0.0912, 0.1416, 0.3839], ["Cl", "4e", 0.4775, 0.6273, 0.3494]], "relaxed_in": "vdW-DF3-opt2", "starting_structure": "a measured one from the Crystallography Open Database", "before_relaxation": {"space_group": "P2_1/c", "cell": {"a": 12.357, "b": 4.38, "c": 11.9, "beta": 117.45}, "sites": [["I", "4e", 0.179, 0.134, 0.091], ["I", "4e", 0.297, 0.632, 0.861], ["Cl", "4e", 0.084, 0.152, 0.378], ["Cl", "4e", 0.462, 0.642, 0.342]]}}, "values": {"volume_Å3_per_atom": 32.5, "density_g_per_cm3": 4.15, "formation_energy_eV_per_atom": -0.263, "band_gap_eV": 1.49, "least_direct_gap_eV": 1.58, "magnetic_order": "none"}, "measured": ["Measured at an unlisted temperature: a = 12.357 Å, b = 4.380 Å, c = 11.900 Å and β = 117.45° (Wyckoff, Crystal Structures, volume 1, 1963; COD 9008992). The relaxed volume is 9.0% smaller. In the measured cell, the relaxed fractional coordinates put every atom within 0.24 Å of its measured place. One I atom's nearest Cl in the measured crystal lies at 2.44 Å, and in the relaxed one those two lie 2.60 Å apart. Either the calculation or the measurement may be at fault, since published coordinates are often much less sure than the cell."], "notes_on_the_results": {"notes": ["Relaxed ICl: space group P2_1/c, 16 atoms in the primitive cell, 32.50 Å³ per atom, 4.15 g/cm³", "Neighbours: I1 has 1 Cl at 2.60 Å and 1 I at 2.91 Å (Cl–I–I 179°). I2 has 2 Cl at 2.43 and 2.76 Å and 1 I at 2.91 Å. Cl1 has 2 I at 2.60 and 2.76 Å (105° apart). Cl2 has 1 I at 2.43 Å.", "The strongest bonds, judged by their lengths, form chains, and the shortest contact between those is Cl–Cl at 3.38 Å.", "DFT ends in this structure both from the starting structure and from a learned potential's guess.", "Formation energy: −0.263 eV per atom, from solid I₂ (space group Cmce) and Cl₂ molecules.", "Magnetism: no moments survive from a start with parallel spins.", "Band gap (vdW-DF3-opt2): 1.49 eV, indirect, from a point near k = (0, 0, 0.33) to a point near k = (0.55, 0.01, −0.45). At their nearest, the two edges' k-points lie 0.24 Å⁻¹ apart. The least direct gap is 1.58 eV, at a point near k = (0.33, 0, −0.57). Here k is in the reciprocal axes of the conventional cell."]}, "run_times": {"this_calculation": ["VASP, vdW-DF3-opt2 single point, 2 runs (16 atoms, spin-polarised, light settings): 51 s (12 k-points) and 57 s (15 k-points) on 32 vCPUs (AMD EPYC).", "The learned potential PET-OMat, finite-difference Hessian to precondition DFT's relaxation, 5 runs (16 atoms): 11 to 12 s each on 4 vCPUs (AMD EPYC), summing to 57 s.", "VASP, vdW-DF3-opt2 relaxation, 5 runs (16 atoms): from 2.0 min (12 k-points, 3 steps) to 6.8 min (12 k-points, 9 steps) on 32 vCPUs, summing to 20 min.", "VASP, vdW-DF3-opt2 single point with band energies (16 atoms, 24 k-points, bands at 123 k-points): 3.5 min on 32 vCPUs (AMD EPYC).", "Together these used 13 vCPU-hours."]}}